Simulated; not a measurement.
{"film": "amorphous Ga–Zn oxide (Ga:Zn = 1:2)", "defect": "one added H", "method": "Plane-wave PAW DFT in VASP 6.6.1, with the potentials In_d, Ga_d_GW, Zn, O and H, at 450 eV, in a periodic amorphous cell of about 72 metal atoms, made self-consistent at the one k-point (¼, ¼, ¼). Each run begins with a rough one in PBEsol, which in a charged cell gives a BRMIX warning, as it starts from neutral atoms. Every run is a single point at a structure that r²SCAN relaxed in our DFT code, in a cell that a learned potential had quenched. A defect's structure is a minimum from a search about one site. It needn't be the lowest there, nor its charge the stable one. The cell has one defect for about 100 O, and a uniform background cancels any charge. Its O are matched to the perfect film's by the least movement, which also names any vacant site, and a distance from the defect is from the nearest of that site and its H. r²SCAN and LAK are meta-GGAs, and HSE06 is a screened hybrid. A shift is a core electron's binding energy, as XPS sees it, less its element's mean in the perfect cell. An initial-state shift has no hole, and is that of the depth of r²SCAN's 1s level, for the metals too. A shift with the hole comes from the cost in total energy of taking an electron from one atom's O 1s, In 3d, Ga 2p or Zn 2p shell and out of the cell, while the valence electrons relax, without spin, and the atoms and the other core electrons are held. That cost less the 1s level's depth is set against its mean over eight O, or two atoms of that metal, drawn at random from the perfect cell, and the difference is added to the initial-state shift. A defect's cell is aligned with the perfect one on the levels of the half of the atoms that lie furthest from the defect. The atoms described are any hydroxyl's O, the nearest metal to any H on metal and, where electrons are trapped, the nearby metal or pair of metals whose spheres gain most s electrons in r²SCAN. Beside an H, those must also match the metals that hold the electrons in our DFT code. If that leaves no O or no metal, the most changed one is added, which is that within 4 Å whose 1s level the defect moves most, up or down. In, Ga and Zn count as bonded to O within 2.65, 2.35 and 2.5 Å, and to H within 2.45, 2.2 and 2.25, and H to O within 1.3.", "film's_making": "The film is modelled by 7 cubic, periodic and stoichiometric cells of 156 atoms, with no surface and no hydrogen of their own. A learned potential cooled each from a melt, at 30 K/ps from 1,900 to 700 K, at no pressure. Most compositions were cooled more slowly, but those like this one then tend to crystallise. 1 more of this film's cells was dropped for beginning to crystallise. r²SCAN relaxed the cells to zero pressure, though a cube keeps a shear stress of about 1 GPa, and aged them: it put a vacancy (neutral, and +2) or a proton at each O, or a hydride beside each metal atom, relaxed, undid that and relaxed again, and kept any form that was over 0.04 eV lower with no O–O or metal–metal bond. A wider search can still find lower ones. A sputtered or ALD film isn't made so, and its structure may differ.", "known_errors": "An initial-state shift can have the wrong sign beside a defect: in our first 450 or so defects, r²SCAN's hole added 0.4 to 1.0 eV at a hydroxyl, and took 0.3 to 1.0 eV from a metal with trapped electrons, 0.2 ± 0.1 from a hydride's metal and 0.1 ± 0.2 from an O beside a vacancy. Beside a charged defect that was alone, with no free carriers, the shifts would be roughly 0.2 eV higher for each positive charge and lower for each negative one, which can be 100% of them, and that isn't added. The few drawn atoms leave the zero of the shifts with a hole unsure by about 0.04 eV, or 8% of a shift of 0.5 eV. In five defects' cells, a cutoff of 600 eV or four k-points moved r²SCAN's shifts by at most 0.01 eV, or 2% of their mean size. Between gases, such shifts were within about 5% of those of PySCF with all electrons, though each metal had only two or three gases. No larger cell was tried, and no second code has repeated a film.", "lab_check": "Against hydroxyls' measured O 1s shifts in eight crystalline hydroxides and oxyhydroxides, r²SCAN's were 14% (0.16 eV) off on average, mostly too small, which passes our bar of 25%. LAK's and HSE06's were 12% off. In amorphous InGaZnO₄, ZnGa₂O₄ and ZnAl₂O₄, seven separations of O 1s from a metal's line, less the same in that metal's own oxide, were 92% (0.23 eV) off in r²SCAN, which misses that bar, though the sources themselves scatter by 0.1 to 0.3 eV. The shifts of metal–metal bonds in GaSe and InSe had the right sign and were 33% too small, but are too few for a test. No shift at a vacancy or a hydride was checked.", "series": "XPS shifts: added H atoms in amorphous Ga–Zn oxide (Ga:Zn = 1:2)", "cell": {"name": "cell 1, site 154", "atoms_with_no_defect": "Ga24 Zn48 O84", "side_Å": 12.56, "film's_density_g/cm³": 5.14}, "charge": "−1", "hydrogen_is": "H on metal", "atoms_within_4_Å_of_the_defect_or_described_below,_by_their_numbers_in_this_cell,_xyz_in_Å": "H 156: 0.00 0.00 0.00; Zn 34: 0.56 1.50 -0.02; Zn 25: 1.29 -1.19 0.08; O 126: -2.07 0.76 -1.36; O 146: 1.19 1.53 1.91; O 135: 0.34 -2.56 -0.92; Zn 50: -0.75 1.17 2.48; O 133: 2.59 -0.63 -1.24; O 119: -2.51 0.53 1.61; O 101: 1.64 -1.76 1.93; O 141: 1.93 2.12 -1.33; Zn 41: -2.35 -1.08 -1.88; O 91: 0.51 0.50 -3.16; Ga 13: -3.03 1.36 0.05; Zn 69: -1.06 1.58 -2.76; O 121: -0.99 -2.65 1.80; O 154: -0.07 3.34 0.56; Ga 8: 2.20 0.61 -2.50; Ga 2: -1.02 -3.25 0.09; Zn 35: 2.69 0.42 2.51; O 111: -2.52 -2.77 -0.89; Ga 19: 0.23 -2.79 -2.72; Zn 38: -1.71 -1.50 3.24", "about_this_form": ["This form came from a search for H on metal, which usually isn't the lowest at this charge: in r²SCAN a hydroxyl beside a metal–metal bond is often lower.", "The film doesn't go back once this defect is undone, so its changes include a lasting rearrangement."], "atoms": [{"line": "O 1s of atom 126", "is": "the most changed O within 4 Å", "neighbours_(and_how_many_O_each_metal_has)": "Ga at 1.81 Å (4 O), Zn at 1.91 Å (4 O), Zn at 1.93 Å (4 O)", "from_the_defect_Å": 2.6, "in_the_perfect_film": "Ga at 1.87 Å (4 O), Zn at 1.99 Å (4 O), Zn at 2.12 Å (4 O), Zn at 2.16 Å (4 O)", "moved_from_there_Å": 0.58, "initial-state_shift_in_r²SCAN_eV": 0.09, "of_which_the_change_from_the_perfect_film_eV": -0.95, "shift_with_the_hole_eV": {"r²SCAN": 0.12, "LAK": 0.13, "HSE06": 0.12}}, {"line": "Zn 2p of atom 34", "is": "the nearest metal to an H on metal", "neighbours": "O at 2.00, 2.03 and 2.03 Å; H at 1.60 Å; nearest metal Zn at 2.79 Å", "from_the_defect_Å": 1.6, "in_the_perfect_film": "O at 1.94, 1.99, 2.00 and 2.16 Å; nearest metal Zn at 2.87 Å", "moved_from_there_Å": 0.39, "initial-state_shift_in_r²SCAN_eV": 0.94, "of_which_the_change_from_the_perfect_film_eV": 0.24, "shift_with_the_hole_eV": {"r²SCAN": 0.5, "LAK": 0.51, "HSE06": 0.48}}], "other_atoms_within_4_Å": {"columns": "the atom (and its neighbours), its distance from the defect in Å, its initial-state shift in r²SCAN, and the change in that from the perfect film, in eV", "rows": ["Zn 25 (3 O and 1 H, was 4 O) 1.76 0.05 0.19", "O 146 (GaZn3, was Zn4) 2.72 -0.21 -0.25", "O 135 (Ga2Zn) 2.74 -0.17 -0.22", "Zn 50 (4 O) 2.84 0.23 0.12", "O 133 (GaZn2) 2.93 -0.83 -0.07", "O 119 (GaZn2) 3.03 0.00 0.00", "O 101 (GaZn3) 3.08 -0.26 0.10", "O 141 (GaZn3) 3.16 0.44 -0.11", "Zn 41 (4 O) 3.20 0.03 -0.37", "O 91 (GaZn2) 3.24 -0.93 -0.01", "Ga 13 (4 O) 3.32 0.00 -0.26", "Zn 69 (4 O) 3.35 -0.01 -0.15", "O 121 (Ga2Zn) 3.35 -0.26 0.00", "O 154 (Ga2Zn) 3.39 0.17 -0.36", "Ga 8 (4 O) 3.39 -0.64 -0.03", "Ga 2 (4 O) 3.41 -0.16 -0.07", "Zn 35 (6 O, was 5 O) 3.70 -0.07 -0.39", "O 111 (Ga2Zn) 3.84 0.20 -0.03", "Ga 19 (4 O) 3.90 -0.30 -0.14", "Zn 38 (4 O) 3.96 -0.02 0.06"]}, "initial-state_shifts_in_r²SCAN_of_the_cell's_84_O": {"mean_change_from_the_perfect_film_of_the_11_within_4_Å_eV": -0.17, "greatest_eV": {"here": 0.8, "at_the_same_sites_in_the_perfect_film": 1.04}, "number_over_+0.8_eV": {"here": 1, "at_the_same_sites_in_the_perfect_film": 3}}, "rough_addition_to_the_shifts_beside_the_defect_if_it_were_alone,_with_no_background_or_free_carriers,_as_a_point_charge_in_the_film's_calculated_static_permittivity_eV": -0.25, "mean_seconds_for_one_hole_on_16_vCPUs,_with_the_last_two_starting_from_r²SCAN's_orbitals": {"the start in PBEsol": 235, "r²SCAN": 281, "LAK": 288, "HSE06": 2591}, "run_times": ["r²SCAN ground state, with core levels and field gradients, in VASP, 2 runs (156 to 157 atoms): 439 to 458 s each on 16 vCPUs (AMD EPYC).", "single points with a core hole in r²SCAN, then LAK, then HSE06, in VASP, 2 runs (157 atoms): 2,658 to 4,135 s each on 16 vCPUs (AMD EPYC, Intel Xeon).", "LAK ground state, with core levels and field gradients, in VASP (157 atoms): 522 s on 16 vCPUs (Intel Xeon).", "HSE06 ground state, with core levels and field gradients, in VASP (157 atoms): 2,481 s on 16 vCPUs (AMD EPYC)."]}